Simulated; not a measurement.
{"material": "amorphous Si₉₄N₆ at 2.399 g/cm³", "nominal_atomic_percent": {"N": 6.0, "Si": 94.0}, "how_its_cells_were_made": "Learned potentials (NEPs) cooled 6 melts of about 100 atoms (starting temperature 2000 to 2200 K) at 3.7 to 14 K/ps, at the stated density. Of several coolings of each, the amorphous one of lowest energy was annealed by the learned potential PET-MAD. The amorphous ones were 6 from NEP89. VASP, in r²SCAN+rVV10 without spin, then relaxed each glass's atoms at 0 K. Springs hindered gas molecules from forming while it was hot. The density is an input. So fast a quench leaves far more dangling bonds than a real film has, and the composition may really crystallise or unmix.", "cells": 6, "density": {"method": "It's an input.", "g_per_cm3": 2.4}, "pressure": {"method": "The static pressure at that density, in r²SCAN+rVV10 by our DFT code.", "known_error": "It was within 1.5 GPa of VASP's in 19 films. It depends on the quench, and isn't a prediction of a deposited film's stress.", "gpa": 1.0}, "thermal_conductivity": {"method": "Calculated by the harmonic theory of Allen and Feldman, in r²SCAN+rVV10 without spin, by our plane-wave PAW DFT code. That relaxed each cell's atoms again at its volume, to 0.003 eV/Å, and found its force constants by perturbation theory, at 500 eV and the k-point (¼, ¼, ¼). They were interpolated to 4×4×4 wavevectors, with the long-ranged forces of the Born charges. Those forces are left out in cells 1, 2, 4, 5 and 6, where the filled and empty levels at that k-point, which may be a defect's, lie within 0.5 eV, and the levels there are smeared by 0.05 eV. A mode's diffusivity sums its couplings to the others by the heat flux, and we gave that sum's delta function a Gaussian's standard deviation of 1.1 to 1.2 meV, which is four spacings of the lower half of the modes. The modes have Bose–Einstein statistics, and the structure is frozen at every temperature. Anharmonicity, the long free paths of sound waves, any electrons' heat and a film's interfaces are left out.", "known_error": "It failed its check, and can read far too low. For 17 films of silicon nitride, silicon and carbon at room temperature, it gave a median 0.7 of the measured value, and 0.4 to 1.0 for eight in ten. It told them apart no better than one constant does. Hydrogenated silicon came out at a third of the measured value, and a bulk diamond-like carbon at under a tenth. Three carbon films read 0.8 to 1.5 at room temperature, and 0.4 to 0.9 at 100 K.", "numerical_tests": "In tests on ten networks' cells, more k-points moved the value at 300 K by 1% or less, and the Born charges' forces by up to 3%. Twice the atoms raised silicon's by 11%. VASP's force constants, with our own sum, agreed within about 1% in one cell.", "cautions": ["Some of these results are doubtful; see the notes after them."], "at_300_k_w_per_m_k": 0.78, "its_standard_error_over_the_cells": 0.01, "by_cell_at_300_k_w_per_m_k": {"1": 0.732, "2": 0.773, "3": 0.784, "4": 0.754, "5": 0.813, "6": 0.821}, "thermal_diffusivity_at_300_k_mm2_per_s": 0.449, "by_temperature_w_per_m_k": {"100 K": 0.46, "150 K": 0.611, "200 K": 0.697, "250 K": 0.748, "300 K": 0.78, "400 K": 0.815, "500 K": 0.832, "600 K": 0.842}, "notes_on_the_results": {"cautions": ["In cells 2, 3 and 4, halving or doubling the Gaussian changes the value at 300 K by 11 to 13%.", "In every cell, halving or doubling the Gaussian changes the value at 100 K by 13 to 20%."]}}, "minimum_thermal_conductivity": {"method": "Cahill and Pohl's formula, for comparison, with the speeds of sound from Voigt's averages of VASP's r²SCAN+rVV10 elastic constants. For those a learned potential proposed how the ions follow a strain.", "known_error": "For 17 films, the value at 300 K was a median 0.75 of the measured one, and 0.55 to 1.5 for eight in ten. It told them apart no better than one constant does.", "longitudinal_and_transverse_speeds_km_per_s": [7.84, 4.48], "at_300_k_w_per_m_k": 1.1, "at_high_temperature_w_per_m_k": 1.3}, "thermodynamics": {"method": "Our harmonic sums over the same r²SCAN+rVV10 modes of our DFT code, at constant volume.", "known_error": "They weren't checked against measurements. They leave out anharmonicity, expansion, the glass transition and the configurational entropy.", "heat_capacity_j_per_g_k": {"100 K": 0.291, "150 K": 0.456, "200 K": 0.579, "250 K": 0.665, "300 K": 0.724, "400 K": 0.796, "500 K": 0.834, "600 K": 0.857}, "vibrational_entropy_at_300_k_j_per_k_and_mole_of_atoms": 19.9, "zero_point_energy_mev_per_atom": 62.5}, "vibrations": {"method": "Our sums over the same harmonic r²SCAN+rVV10 modes and Allen–Feldman diffusivities of our DFT code, with the cells pooled. A participation ratio is 1 where all atoms share a mode's energy equally.", "known_error": "They weren't checked against measurements. In four cells of various glasses, VASP's wavenumbers agreed within about 5 cm⁻¹ (root mean square). So small a cell describes the lowest band poorly, and overstates a localised mode's participation ratio.", "columns": ["per cent of the modes", "their mean diffusivity in mm²/s", "per cent of the conductivity at 300 K", "their mean participation ratio at Γ", "per cent of the infrared intensity at Γ, by the Born charges of cell 3"], "by_wavenumber_per_cm": {"0 to 50": [0.4, 4.511, 4.8, null, 0.0], "50 to 100": [4.1, 1.129, 12.8, 0.44, 0.6], "100 to 150": [13.1, 0.631, 22.5, 0.56, 1.5], "150 to 200": [13.6, 0.534, 19.3, 0.56, 1.7], "200 to 250": [5.6, 0.762, 10.9, 0.49, 1.3], "250 to 300": [6.6, 0.596, 9.7, 0.51, 1.8], "300 to 350": [8.2, 0.399, 7.5, 0.47, 2.8], "350 to 400": [9.5, 0.266, 5.5, 0.46, 3.6], "400 to 450": [11.6, 0.169, 3.9, 0.4, 4.0], "450 to 500": [13.6, 0.096, 2.5, 0.33, 5.7], "500 to 550": [8.2, 0.041, 0.6, 0.16, 4.0], "550 to 600": [1.5, 0.01, 0.0, 0.06, 2.0], "600 to 650": [0.1, 0.002, 0.0, 0.04, 3.3], "700 to 750": [0.4, 0.001, 0.0, 0.02, 5.3], "750 to 800": [0.9, 0.002, 0.0, 0.02, 10.4], "800 to 850": [0.8, 0.005, 0.0, 0.02, 11.4], "850 to 900": [0.8, 0.004, 0.0, 0.02, 26.6], "900 to 950": [0.7, 0.003, 0.0, 0.02, 14.1], "950 to 1000": [0.3, 0.002, 0.0, 0.03, 0.0]}}, "run_times": ["r²SCAN+rVV10 relaxation, perturbation theory and Allen–Feldman sums in our DFT code, 5 runs (100 atoms): 1,357 to 1,842 s each on 16 vCPUs (AMD EPYC).", "r²SCAN+rVV10 relaxation, perturbation theory with a field and Allen–Feldman sums in our DFT code (100 atoms): 1,768 s on 16 vCPUs (AMD EPYC)."]}